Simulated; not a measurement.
{"formula": "Y10Os2Br15", "space_group": "P-1", "property": "electric field gradients and quadrupole couplings", "method": {"name": "r²SCAN+rVV10", "program": "dft", "known_error": "These runs use the DFT code's usual PAW data, as the ground state did."}, "notes": ["The gradients are for atoms at rest. Vzz is the tensor's principal value of largest size. A coupling is the size of eQVzz/h, for the isotope's tabulated quadrupole moment Q (Stone, IAEA, INDC(NDS)-0833, 2021). A site's number counts its element's sites in the structure's order.", "Spin–orbit coupling is left out, which can move the gradients at and beside Os. In our tests it moved some heavy elements' by next to nothing, and Bi's in Bi₂Se₃ by over half.", "We haven't compared a gradient at Os with measurement, so the known error doesn't cover it.", "The gradients are those of the magnetic state, whose order, uneven filling of the orbitals or slight distortion can give a site a gradient or an asymmetry that the structure's symmetry forbids. Where it makes a site's atoms differ, the largest is given. An NQR line leaves out the hyperfine field of that order, which would split it.", "The remaining notes are on the crystal's structure and ground state.", "The ground state's two gaps alone don't show whether spin–orbit coupling has inverted the bands.", "Without a U, r²SCAN+rVV10 can turn an insulating oxide or halide with moments into a metal.", "r²SCAN+rVV10 can give a metal moments that are too large, or that the real one lacks, and can choose the wrong order."], "caution": "Some of these results are doubtful; see the notes after them.", "values": {"sites": {"Y1": {"Vzz_1e21_V_per_m2": -8.24, "asymmetry": 0.26}, "Y2": {"Vzz_1e21_V_per_m2": 9.05, "asymmetry": 0.26}, "Y3": {"Vzz_1e21_V_per_m2": -7.86, "asymmetry": 0.31}, "Y4": {"Vzz_1e21_V_per_m2": -3.47, "asymmetry": 0.98}, "Y5": {"Vzz_1e21_V_per_m2": -4.94, "asymmetry": 0.67}, "Os": {"Vzz_1e21_V_per_m2": 39.9, "asymmetry": 0.69, "Vzz_axis": "towards a neighbouring Y", "isotope": "189Os", "quadrupole_coupling_size_MHz": 829, "highest_NQR_line_MHz": 446}, "Br1": {"Vzz_1e21_V_per_m2": -11.2, "asymmetry": 0.57, "isotope": "79Br", "quadrupole_coupling_size_MHz": 83.8, "highest_NQR_line_MHz": 44.2}, "Br2": {"Vzz_1e21_V_per_m2": 12.4, "asymmetry": 0.73, "isotope": "79Br", "quadrupole_coupling_size_MHz": 92.6, "highest_NQR_line_MHz": 50.3}, "Br3": {"Vzz_1e21_V_per_m2": -11.9, "asymmetry": 0.8, "isotope": "79Br", "quadrupole_coupling_size_MHz": 89.0, "highest_NQR_line_MHz": 49.0}, "Br4": {"Vzz_1e21_V_per_m2": -4.9, "asymmetry": 0.92, "isotope": "79Br", "quadrupole_coupling_size_MHz": 36.5, "highest_NQR_line_MHz": 20.7}, "Br5": {"Vzz_1e21_V_per_m2": 5.79, "asymmetry": 0.3, "isotope": "79Br", "quadrupole_coupling_size_MHz": 43.2, "highest_NQR_line_MHz": 21.9}, "Br6": {"Vzz_1e21_V_per_m2": 4.65, "asymmetry": 0.84, "isotope": "79Br", "quadrupole_coupling_size_MHz": 34.7, "highest_NQR_line_MHz": 19.3}, "Br7": {"Vzz_1e21_V_per_m2": -10.9, "asymmetry": 0.88, "isotope": "79Br", "quadrupole_coupling_size_MHz": 81.4, "highest_NQR_line_MHz": 45.6}, "Br8": {"Vzz_1e21_V_per_m2": 2.54, "asymmetry": 0.33, "isotope": "79Br", "quadrupole_coupling_size_MHz": 18.9, "highest_NQR_line_MHz": 9.64}}}, "structure": {"cell": {"a": 9.282, "b": 9.936, "c": 10.639, "alpha": 91.26, "beta": 114.58, "gamma": 111.21}, "sites": [["Y", "2i", 0.194, 0.5894, 0.7211], ["Y", "2i", 0.2312, 0.9067, 0.9395], ["Y", "2i", 0.3344, 0.2564, 0.1844], ["Y", "2i", 0.4078, 0.9562, 0.6658], ["Y", "2i", 0.4715, 0.2926, 0.8974], ["Os", "2i", 0.4688, 0.8392, 0.8891], ["Br", "1a", 0, 0, 0], ["Br", "2i", 0.0828, 0.3567, 0.2386], ["Br", "2i", 0.1082, 0.697, 0.4641], ["Br", "2i", 0.1598, 0.0585, 0.6905], ["Br", "2i", 0.2404, 0.4113, 0.9459], ["Br", "2i", 0.2941, 0.7583, 0.1893], ["Br", "2i", 0.3607, 0.1127, 0.4173], ["Br", "2i", 0.3989, 0.4588, 0.6553]], "relaxed_in": "r²SCAN+rVV10", "starting_structure": "a guess, made by putting other elements into another crystal's structure, and relaxing or resizing it with learned potentials"}, "ground_state": {"method": "r²SCAN+rVV10", "program": "dft", "energy_above_hull_meV_per_atom": 5, "magnetic_order": "ferromagnetic", "kind_of_order_is_decided_in_this_method": false}, "notes_on_the_results": {"notes": ["At Y1, Y2, Y3, Y4, Y5, Br1, Br2, Br3, Br4, Br5, Br6, Br7 and Br8, a coarser mesh of k-points may change the gradient by up to a quarter, or by 0.04 × 10²¹ V/m² where it is small.", "Where the asymmetry is near 1, Vzz's sign and axis say little.", "The remaining notes are on the crystal's structure and ground state.", "The magnetic order is undecided, since a rougher run with opposed spins, which are slight within the atomic spheres, ended near or below parallel spins and wasn't followed up."]}, "run_times": {"this_property": ["r²SCAN+rVV10 single point with electric field gradients (27 atoms, 144 k-points, spin-polarised): 6.6 min on 16 vCPUs (Intel Xeon).", "r²SCAN+rVV10 single point with electric field gradients on a coarser k-mesh as a check (27 atoms, 80 k-points, spin-polarised): 4.1 min on 16 vCPUs (Intel Xeon).", "Together these used 2.9 vCPU-hours."]}}